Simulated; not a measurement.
{"formula": "HgCd3Se4", "space_group": "Pmn2_1", "property": "dielectric response", "method": {"name": "r²SCAN perturbation theory for the field, and r²SCAN+rVV10 finite displacements for the vibrations, at 0 K", "program": "dft", "known_error": "In our tests against measurements, in r²SCAN, electronic permittivities of main-group and closed-shell compounds were typically 4% too high (65 crystals), and static ones under 20 were 4% off (85, mostly measured at room temperature)."}, "notes": ["In our tests on crystals that have gaps under 1.5 eV and no Pb or Bi, the electronic permittivity was up to 40% off.", "The indices and the reflectance, at normal incidence, hold well below the gap and above the vibrations, and the polarisability is by Clausius and Mossotti's relation. A single permittivity is a mean over directions, and the single index and the reflectance follow from the mean electronic permittivity. The principal indices are listed lowest first, and the birefringence is their spread.", "Tensors have x along a and y in the plane of a and b, and a Born tensor is that of the atom at its site's listed position, with a row for each direction of the field. An element's sites are numbered in the structure's order.", "The listed frequencies are harmonic, at Γ and transverse, with each degenerate set given once. Stability away from Γ wasn't calculated.", "The static permittivity is for a cell that keeps its shape, so it leaves out any part from a piezoelectric strain.", "The values leave out spin–orbit coupling.", "The remaining notes are on the crystal's structure and ground state.", "Without spin–orbit coupling, a narrow gap in r²SCAN+rVV10 of a compound of Sb, Te, Hg or Tl can be too wide as well as too narrow.", "With spin–orbit coupling a gap in r²SCAN+rVV10 is usually too narrow, so it needn't be nearer the real one than the gap without."], "caution": "Some of these results are doubtful; see the notes after them.", "values": {"static_permittivity": 12.0, "electronic_permittivity": 7.4, "ionic_permittivity": 4.57, "refractive_index": 2.72, "principal_refractive_indices": [2.715, 2.723, 2.725], "birefringence": 0.01, "reflectance_below_the_gap": 0.214, "electronic_polarisability_Å3_per_formula_unit": 37.1, "static_permittivity_tensor": [[11.8, 0, 0], [0, 11.6, 0], [0, 0, 12.4]], "electronic_permittivity_tensor": [[7.41, 0, 0], [0, 7.37, 0], [0, 0, 7.43]], "born_charges_e": [{"site": "Hg", "mean": 2.67, "tensor": [[2.67, 0, 0], [0, 2.6, -0.02], [0, -0.01, 2.75]]}, {"site": "Cd1", "mean": 2.24, "tensor": [[2.29, 0, 0], [0, 2.13, -0.12], [0, 0.16, 2.31]]}, {"site": "Cd2", "mean": 2.25, "tensor": [[2.16, 0.08, -0.14], [-0.16, 2.28, -0.05], [0.14, 0.08, 2.32]]}, {"site": "Se1", "mean": -2.32, "tensor": [[-2.23, 0, 0], [0, -2.25, 0.01], [0, 0.01, -2.49]]}, {"site": "Se2", "mean": -2.34, "tensor": [[-2.21, 0, 0], [0, -2.39, 0.07], [0, 0.02, -2.41]]}, {"site": "Se3", "mean": -2.38, "tensor": [[-2.43, -0.09, 0.05], [0.01, -2.32, 0.03], [0.04, 0.01, -2.4]]}], "infrared_active_frequencies_cm-1": [24, 28, 33, 36, 38, 40, 47, 48, 52, 54, 99, 106, 115, 116, 119, 121, 156, 157, 157, 161, 163, 164, 166, 171, 175, 179, 180, 181, 185, 186, 187, 187, 191, 191, 194], "permittivity_that_each_adds": [0.0, 0.2, 0.0, 0.22, 0.2, 0.05, 0.0, 0.0, 0.03, 0.0, 0.01, 0.01, 0.0, 0.07, 0.03, 0.03, 1.25, 0.98, 1.01, 0.01, 0.0, 0.0, 0.01, 0.0, 0.15, 0.02, 0.16, 0.01, 0.0, 0.0, 0.06, 0.0, 0.04, 0.0, 0.0], "other_optical_frequencies_cm-1": [22, 30, 45, 49, 96, 154, 175, 176, 182, 195], "highest_polar_longitudinal_frequency_cm-1": 201}, "structure": {"cell": {"a": 8.643, "b": 7.488, "c": 7.061}, "sites": [["Hg", "2a", 0, 0.1661, 0], ["Cd", "2a", 0, 0.8335, 0.5008], ["Cd", "4b", 0.25, 0.6665, 0.0006], ["Se", "2a", 0, 0.1665, 0.6222], ["Se", "2a", 0, 0.8311, 0.1261], ["Se", "4b", 0.2485, 0.6658, 0.626]], "relaxed_in": "r²SCAN+rVV10", "starting_structure": "a calculated one from the Alexandria database"}, "ground_state": {"method": "r²SCAN+rVV10", "program": "dft", "energy_above_hull_meV_per_atom": 11, "magnetic_order": "none"}, "notes_on_the_results": {"notes": ["The least direct gap is only 0.64 eV in r²SCAN+rVV10, whose gaps are usually too narrow, so the electronic permittivity and the figures that grow with it may be too large. In our tests r²SCAN's ε∞ was 7% above measurement in GaAs, but 29% in Cu₂O, whose band edge has d states.", "Of the 4.57 that the ions add to the mean permittivity, 1.25 comes from the vibration at 156 cm⁻¹ (kinetic energy 60% Se and 36% Cd), 1.01 from that at 157 cm⁻¹ (62% Se and 33% Cd) and 0.98 from that at 157 cm⁻¹ (71% Se and 21% Cd). The lowest vibration that adds 0.1 or more is at 28 cm⁻¹ (39% Cd, 39% Hg and 22% Se), and adds 0.20. The polar vibrations' mean frequency, weighted by what each adds and taken over inverse squares, is 78 cm⁻¹.", "The lowest optical vibration's kinetic energy is 60% Hg, 23% Se and 18% Cd, and the highest one's 78% Se and 22% Cd.", "The remaining notes are on the crystal's structure and ground state.", "The ground state's band edges weren't searched for again with spin–orbit coupling, so its gap with that may be too wide."]}, "run_times": {"this_property": ["r²SCAN+rVV10 finite-difference Γ-point phonons with their ground state (16 atoms, 96 k-points): 6.8 min on 16 vCPUs (AMD EPYC).", "r²SCAN DFPT permittivity and Born charges with their ground state (16 atoms, 96 k-points, further k-points of its own for the field's response): 2.7 min on 16 vCPUs (AMD EPYC).", "Together these used 2.5 vCPU-hours."]}}